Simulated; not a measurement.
{"formula": "Ba4SrAl6", "space_group": "P-6m2", "property": "orbital make-up of the electronic states", "method": {"name": "r²SCAN, with Löwdin's projections of the states", "program": "our DFT code", "known_error": "In our tests on 61 crystals, our DFT code and VASP agreed within 0.05 eV on a centre and 1 point on a share nine times in ten, but another choice of orbitals often changes a share by 10 to 60% of itself, and typically moves a centre by 0.1 eV, or by 0.3 for an early metal's d and 0.7 for a metal's p."}, "notes": ["Our DFT code projects the states on free atoms' orbitals, made orthogonal by Löwdin's method, and our own script averages over energy, so counts and shares are approximate.", "A shell's centre is the mean energy of the middle 80% of its filled states, over all its element's atoms, and its marks are the means around their 10% and 90% points. Its count includes its share of the bonds, so a formally empty shell has one too.", "Energies are from the Fermi level, and states are counted down to −17 eV. A shell may have gaps between its marks, so its centre is a mean and needn't be a level. Weight in a distant band can pull a mark far out, and the centre too.", "Densities of states are of both spins, and are converged to about 5%, except beside narrow peaks and in dips. Those at the Fermi level are averaged over about 0.1 eV, so beside a steep edge they take in its tail.", "The rest of the states lies in shells that aren't named, such as most elements' outer s, or in no orbital, as between the atoms. Most metals' empty p shells aren't projected on, so their neighbours' counts and shares take in part of that weight.", "The empty d shells of Ba and Sr are projected on for the shares, and not for the counts.", "The d shells of Ba and Sr are wide enough to take in part of the neighbours' states, so their weight at the Fermi level can be too high.", "These states are calculated without spin–orbit coupling, which would split Ba 5p."], "structure": {"cell": {"a": 6.06, "c": 11.029}, "sites": [["Ba", "2g", 0, 0, 0.3258], ["Ba", "2h", "1/3", "2/3", 0.1985], ["Sr", "1e", "2/3", "1/3", 0], ["Al", "1a", 0, 0, 0], ["Al", "2i", "2/3", "1/3", 0.3232], ["Al", "3k", 0.4876, 0.5124, 0.5]], "relaxed_in": "r²SCAN", "starting_structure": "a calculated one from the Open Quantum Materials Database"}, "values": {"filled_shells": {"Ba 5p": {"electrons_per_atom": 6.0, "centre_eV": -14.08, "lower_mark_eV": -14.5, "upper_mark_eV": -13.6}, "Al 3p": {"electrons_per_atom": 2.7, "centre_eV": -1.8, "lower_mark_eV": -6.2, "upper_mark_eV": -0.3}}, "states_at_the_fermi_level_per_eV_per_atom": 0.77, "mean_states_per_eV_per_atom_in_ranges_from_the_fermi_level": {"−1.5 to 0 eV": 0.72, "−0.3 to 0 eV": 0.8, "0 to 0.3 eV": 0.5, "0 to 1.5 eV": 0.57}, "shares_at_the_fermi_level_percent": {"Al 3p": 53, "Ba 5d": 30, "Sr 4d": 10, "the rest": 8}, "states_at_the_fermi_level_per_eV_per_atom_of_its_element": {"Ba 5d": 0.62, "Sr 4d": 0.84, "Al 3p": 0.74}}, "ground_state": {"method": "r²SCAN", "program": "our DFT code", "energy_above_hull_meV_per_atom": 19, "magnetic_order": "none"}, "notes_on_the_results": {"notes": ["Within 1.5 eV of the Fermi level the density of states, per eV and atom and averaged over about 0.1 eV, is highest (0.97) at +0.85 eV. Within 1.5 eV of the Fermi level it is lowest (0.16) at +0.45 eV."]}, "run_times": {"this_property": ["Our DFT code, r²SCAN single point with density of states, 2 runs (11 atoms, 196 k-points, 1,014-point k-mesh for the density of states): 25 to 48 s each on 16 vCPUs (AMD EPYC).", "Of these, the runs added for the analysis of the shells (methods run: r²SCAN) used 6.7 vCPU-minutes.", "Of these, the runs added for the analysis of the Fermi level (methods run: r²SCAN) used 13 vCPU-minutes.", "A calculation may also rest on runs that weren't added for it."]}}